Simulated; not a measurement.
{"title": "Oxidant's insertion, on hydroxylated monoclinic ZrO₂(-111), with 4.5 bridging OH per nm²: first ZrCp(NMe₂)₃ binds at O–H and loses NMe₂ as HNMe₂; and in this step O₃ enters a C–H bond of the grafted group's NMe₂", "sort": "oxidant's insertion", "process": "Steps of this sort occur in a co-reactant's half-cycle of atomic layer deposition. These molecules and this surface are one of many combinations that were calculated for comparison, and need not be a working process.", "equation": "O–Zr(C₅H₅)(NMe₂)₂* + O₃ → O–Zr(C₅H₅)(NMe₂)(NMeCH₂–OOOH)*", "notation": "A star marks what is bound to the surface. The atoms before a grafted atom count the surface's hydrogens that its ligands have taken, and it may be bonded to more. Cp is cyclopentadienyl and NMe₂ is dimethylamido.", "surface": "hydroxylated monoclinic ZrO₂(-111), with 4.5 bridging OH per nm², carrying the product of O–H* + ZrCp(NMe₂)₃ → O–Zr(C₅H₅)(NMe₂)₂* + HNMe₂. Its Zr atom is bonded to two O of the face's own", "molecules": ["ZrCp(NMe₂)₃, (cyclopentadienyl)tris(dimethylamido)zirconium", "O₃, ozone"], "series": [{"series": "on several surfaces: first ZrCp(NMe₂)₃ binds at X–H and loses NMe₂ as HNMe₂; and in this step O₃ enters a C–H bond of the grafted group's NMe₂", "what_changes": "the surface", "here": "hydroxylated monoclinic ZrO₂(-111), with 4.5 bridging OH per nm²"}, {"series": "on hydroxylated monoclinic ZrO₂(-111), with 4.5 bridging OH per nm²: first a precursor of Zr binds at O–H and loses NMe₂ as HNMe₂; and in this step O₃ enters a C–H bond of the grafted group's NMe₂", "what_changes": "the rest of the precursor", "here": "ZrCp(NMe₂)₃"}], "method": {"slab": "The slab was cut from the bulk crystal, with 3 trilayers, of which the lowest is held. Water was split on it, at places that were sought with the learned potential PET-MAD and ranked in r²SCAN+rVV10. Its back has the same ending, which is held too. The cell has r²SCAN+rVV10's own lattice constants. Every OH bridges two Zr, whereas half of those on the like face of HfO₂ are terminal, so the two differ in their sites as well as their cation. For this record DFT relaxed all but the 45 held atoms of the slab's 154 (Zr₃₇C₉H₂₈N₂O₇₈), in a periodic cell of 11.97 by 12.18 Å at 114° (1.33 nm²) that is 27.5 Å high.", "dft": "Plane-wave PAW DFT in our DFT code, with a cutoff of 540 eV (around which the plane waves fade out), the Γ point alone, Gaussian smearing of 0.01 eV and a dipole correction. Each gas is one molecule in a box, at the same cutoff. Structures were converged on r²SCAN+rVV10's own forces, to 0.03 eV/Å unless a doubt says otherwise, by our optimiser, in which a learned potential only chooses the next point. Each energy is then a single point with a search for lower electronic states, magnetic ones included. The values in HSE06-D3(BJ), rev-vdW-DF2 and RPBE are such single points on r²SCAN+rVV10's structures, and not those methods' own minima or saddles. RPBE has no dispersion term, so can put a state that dispersion binds, as it does a large adsorbed molecule, far too high.", "search": "Paths were searched with the potential PET-MAD (PET-MAD-S 1.6, learned from r²SCAN without spin), with D3(BJ) added. From 6 choices of reacting atoms it relaxed 288 poses with the bonds half made, tried to climb from 40 of them to saddles, and drove the bonds from 20 other starts, and found 7 paths, repeats included. The choices were of these sorts: at a CH₃ bonded to one N; at a CH₃ bonded to one N and one Zr. A second learned potential made 178 further searches for saddles and relaxed 200 poses of the adsorbed gas. 6 of the lowest paths were then tried in DFT. The record gives one that runs downhill from the gas if there is one, and otherwise the lowest, preferring those without side reactions. Each saddle has a negative curvature in DFT, and was followed down on both sides. A lower path, or another reaction altogether, may exist. Any barrier between the gas and the path's start wasn't searched for in DFT.", "zero_point_terms": "They are harmonic, from the vibrations of 9 atoms at and around the reacting bonds, with all the others held. Each is for r²SCAN+rVV10's own states, and needn't suit a method whose value is between others."}, "known_errors": ["This sort of step hasn't been checked against measurements. Where 17 of our saddles' energies from the gas were set against experiments, mostly for small molecules on silicon and metals, r²SCAN+rVV10 was off by 0.38 eV on average (70% of their mean size), and too low in 16. On the same structures the error was 0.30 eV (55%) in rev-vdW-DF2, 0.28 eV (51%) in RPBE.", "In 97 random steps of this kind, searched with one potential, a second search with twice the tries found a path more than 0.1 eV lower, or one with no barrier, in 16, where barriers averaged 0.9 eV. Three slower ones hadn't ended, and neither search can find a mechanism that wasn't among its routes.", "On our structures, mostly of non-metals, VASP's single points repeated 133 of r²SCAN+rVV10's barriers to 0.008 eV on average (1% of their mean size), and 159 reaction energies to 0.012 eV (1%). A finer k-mesh moved such values by under 0.01 eV on average (under 1%), and by 0.17 eV at most.", "Energies are electronic ones, extrapolated to no smearing, with no zero-point, thermal or entropy terms and no spin–orbit coupling. They hold for this slab and coverage, and the slab's size wasn't varied for this case."], "doubts": ["Ozone is partly a diradical, which one determinant describes poorly, so its barriers are less sure than the others'.", "Some of these results are doubtful; see the notes after them."], "reacting_bonds": {"site_and_mechanism": "at a CH₃ bonded to one N and one Zr", "bonds_to_form": ["C137–O155", "H141–O157"], "bonds_to_break": ["C137–H141"]}, "outcome": "Two saddles were found on the path.", "values": [{"quantity": "barrier", "definition": "The energy of saddle 1 less that of the adsorbed complex. It's the path's largest rise from a minimum to a later saddle. The path itself starts 0.26 eV above the latter, and no barrier between those two was calculated.", "eV": {"r²SCAN+rVV10": 1.05, "HSE06-D3(BJ)": 1.1, "rev-vdW-DF2": 0.8, "RPBE": 0.71}, "agreement": "The slab's 3 methods with dispersion span 0.30 eV, or 29% of r²SCAN+rVV10's value.", "zero_point_term_to_add_eV": {"r²SCAN+rVV10": -0.12}}, {"quantity": "saddle's energy from the gas", "definition": "The energy of saddle 1 less that of the reactants apart. It's negative where the saddle lies below the gas's level.", "eV": {"r²SCAN+rVV10": -0.38, "HSE06-D3(BJ)": 0.08, "rev-vdW-DF2": -0.23, "RPBE": 0.56}, "agreement": "The slab's 3 methods with dispersion disagree on the sign, and span 0.46 eV, or 121% of r²SCAN+rVV10's value. RPBE, without dispersion, has the opposite sign to r²SCAN+rVV10.", "zero_point_term_to_add_eV": {"r²SCAN+rVV10": -0.1}}, {"quantity": "reverse barrier, with further reactions", "definition": "The energy of saddle 1 less that of intermediate 1. It's the largest such rise on the way back from the path's end. In HSE06-D3(BJ), another of the path's saddles or minima gives a larger value, which is the one given. It isn't that of the equation as written, since other bonds have changed too (in intermediate 1, Zr102–O157 formed, and O156–O157 parted).", "eV": {"r²SCAN+rVV10": 2.46, "HSE06-D3(BJ)": 2.82, "rev-vdW-DF2": 2.35, "RPBE": 2.17}, "agreement": "The slab's 3 methods with dispersion span 0.47 eV, or 19% of r²SCAN+rVV10's value.", "zero_point_term_to_add_eV": {"r²SCAN+rVV10": -0.17}}, {"quantity": "adsorption energy, with the surface already a radical", "definition": "The energy of the adsorbed complex less that of the reactants apart. In that state the surface already has unpaired spins, so the gas isn't merely adsorbed. Only places near the reacting sites were searched.", "eV": {"r²SCAN+rVV10": -1.43, "HSE06-D3(BJ)": -1.02, "rev-vdW-DF2": -1.03, "RPBE": -0.16}, "agreement": "The slab's 3 methods with dispersion agree on the sign, and span 0.41 eV, or 29% of r²SCAN+rVV10's value. RPBE, without dispersion, has the same sign as r²SCAN+rVV10.", "zero_point_term_to_add_eV": {"r²SCAN+rVV10": 0.02}}, {"quantity": "reaction energy", "definition": "The energy of the path's end less that of the reactants apart. It's negative where the step releases energy. The product is the minimum in which this path ends, and may not be the lowest.", "eV": {"r²SCAN+rVV10": -2.75, "HSE06-D3(BJ)": -2.74, "rev-vdW-DF2": -2.41, "RPBE": -1.45}, "agreement": "The slab's 3 methods with dispersion agree on the sign, and span 0.34 eV, or 12% of r²SCAN+rVV10's value. RPBE, without dispersion, has the same sign as r²SCAN+rVV10.", "zero_point_term_to_add_eV": {"r²SCAN+rVV10": 0.12}}, {"quantity": "reaction energy to the lowest product found", "definition": "The same equation's energy, to the lowest product of a separate search over sites and conformers, which a learned potential proposed and DFT relaxed. No path to that product was calculated. This case's series take this value. Its route or site, before it relaxed: at a CH₃ bonded to one N and one Zr. In it C137 is bonded to H142, H140, N138 and O155; H141 is bonded to O157; O155 is bonded to C137, O156 and Zr98; O157 is bonded to H141 and O156.", "eV": {"r²SCAN+rVV10": -3.07, "HSE06-D3(BJ)": -3.06, "rev-vdW-DF2": -2.76, "RPBE": -1.93}, "agreement": "The slab's 3 methods with dispersion agree on the sign, and span 0.31 eV, or 10% of r²SCAN+rVV10's value. RPBE, without dispersion, has the same sign as r²SCAN+rVV10."}], "rate_constants": {"about": "log₁₀ of rates in s⁻¹ over one saddle at one site, by harmonic transition-state theory. Each takes its method's energies, and r²SCAN+rVV10's quantum vibrations of the atoms that the zero-point terms cover, with those under 50 cm⁻¹ raised to that. The spread is that of the methods with dispersion. It isn't the whole error, since tunnelling, other paths, anharmonic motion and the other atoms' entropy are left out. None is given where a barrier is too low for the theory, or from a molecule that the method binds by under 3kT. They haven't been checked against measurements, and aren't rates of growth or etching.", "tables": [{"of": "From the gas over saddle 1. It's for a free site and an ideal gas at 1 Torr, and holds while adsorbed molecules mostly desorb again. None is given where they would mostly fill the site.", "rates": [{"celsius": 200, "log10_per_second": {"r²SCAN+rVV10": null, "HSE06-D3(BJ)": 1.2, "rev-vdW-DF2": 4.5, "RPBE": -4.0}}, {"celsius": 300, "log10_per_second": {"r²SCAN+rVV10": null, "HSE06-D3(BJ)": 1.2, "rev-vdW-DF2": 4.0, "RPBE": -3.0}}, {"celsius": 400, "log10_per_second": {"r²SCAN+rVV10": 4.7, "HSE06-D3(BJ)": 1.3, "rev-vdW-DF2": 3.6, "RPBE": -2.3}, "spread_in_decades": 3.4}]}, {"of": "From the adsorbed complex over saddle 1. The molecule can desorb instead, so this doesn't rank gases by how readily they react.", "rates": [{"celsius": 100, "log10_per_second": {"r²SCAN+rVV10": 0.1, "HSE06-D3(BJ)": -0.5, "rev-vdW-DF2": 3.5, "RPBE": 4.7}, "spread_in_decades": 4.0}, {"celsius": 200, "log10_per_second": {"r²SCAN+rVV10": 2.8, "HSE06-D3(BJ)": 2.3, "rev-vdW-DF2": 5.5, "RPBE": 6.4}, "spread_in_decades": 3.2}, {"celsius": 300, "log10_per_second": {"r²SCAN+rVV10": 4.6, "HSE06-D3(BJ)": 4.1, "rev-vdW-DF2": 6.8, "RPBE": null}, "spread_in_decades": 2.7}, {"celsius": 400, "log10_per_second": {"r²SCAN+rVV10": 5.8, "HSE06-D3(BJ)": 5.4, "rev-vdW-DF2": 7.7, "RPBE": null}, "spread_in_decades": 2.3}]}]}, "notes": ["Where two minima follow each other on the path, the saddle between them wasn't located. They can differ in conformation or in bonding."], "states": {"about": "All of these are r²SCAN+rVV10's, unless a key names another method. An atom's number is its place in the cell, and a bonded neighbour is any atom within about 1.3 times the sum of the covalent radii, which at a saddle can be a mere contact. Energies count from the surface before the step, with any arriving gas far away. An imaginary wavenumber is from DFT's curvature along a direction that the optimiser's model gave, so its size is a lower limit. Stiff vibrations are the harmonic ones above 1300 cm⁻¹, of the atoms around the reacting bonds alone. Atoms' moments are Hirshfeld's. A slab's gap and edges are those of the whole thin slab at its k-points, surface states and underside included, so they aren't the material's own. Where a molecule has no bound empty level, its LUMO is a state of its box. The dipole is the whole cell's, and is positive where its positive end is on top.", "in_order": [{"state": "the surface before the step", "is": "a minimum", "lengths_Å": {"C137–H141": 1.1}, "stiff_vibrations_per_cm": [1453, 1495, 1519, 2948, 3013, 3058], "bonded_neighbours_Å": {"C137": "H142 1.09, H141 1.10, H140 1.10, N138 1.47, Zr126 2.86", "H141": "C137 1.10"}, "bader_charges_e": {"C137": 0.27, "H141": 0.02}, "gap_eV": {"r²SCAN+rVV10": 3.81, "HSE06-D3(BJ)": 4.78}, "band_edges_from_the_vacuum_eV": {"r²SCAN+rVV10": {"highest_filled": -5.74, "lowest_empty": -1.93}, "HSE06-D3(BJ)": {"highest_filled": -6.28, "lowest_empty": -1.5}}, "dipole_e_Å": 0.14}, {"state": "the arriving gas", "is": "a molecule of O₃", "bonded_neighbours_Å": {"O155": "O156 1.27", "O157": "O156 1.27"}, "bader_charges_e": {"O155": -0.1, "O157": -0.1}, "moments_muB": {"molecule": 0.0, "O155": 0.34, "O157": -0.34}, "homo_lumo_gap_eV": {"r²SCAN+rVV10": 2.37, "HSE06-D3(BJ)": 4.42}}, {"state": "the adsorbed complex", "is": "a minimum off the path, the lowest that was found with the gas whole, which may lie at another site", "energy_eV": -1.43, "lengths_Å": {"O155–Zr98": 2.34, "O157–Zr102": 2.4}, "stiff_vibrations_per_cm": [1382, 1425, 1495, 2886, 3009, 3084], "bonded_neighbours_Å": {"Zr98": "8 O at 2.13 to 2.34", "Zr102": "O108 2.02, O81 2.02, O114 2.11, O96 2.11, O111 2.24, O88 2.32, O157 2.40", "O155": "O156 1.40, Zr98 2.34", "O157": "O156 1.31, Zr102 2.40"}, "bader_charges_e": {"Zr98": 2.68, "Zr102": 2.67, "O155": -0.56, "O157": -0.34, "sum over the atoms from the gas": -0.85}, "moments_muB": {"cell": 0.0, "N138": 0.57, "O157": -0.42, "O156": -0.35, "O155": -0.13}, "gap_eV": {"r²SCAN+rVV10": 1.25, "HSE06-D3(BJ)": 2.14}, "dipole_e_Å": 0.42, "other_bonds_since_the_reactants": "Zr98–O155 and Zr102–O157 formed, and Zr100–N138 parted"}, {"state": "the path's start", "is": "a minimum", "energy_eV": -1.17, "lengths_Å": {"C137–O155": 3.54, "H141–O157": 3.45, "C137–H141": 1.1}, "other_bonds_since_the_reactants": "Zr98–O155 formed, and Zr100–N138 parted"}, {"state": "saddle 1", "is": "a saddle", "energy_eV": -0.38, "lengths_Å": {"C137–O155": 3.71, "H141–O157": 1.34, "C137–H141": 1.28}, "angles_deg": {"H141–C137–O155": 29, "C137–H141–O157": 164}, "imaginary_wavenumber_per_cm": 1010, "stiff_vibrations_per_cm": [1316, 1474, 1500, 2951, 3074], "bonded_neighbours_Å": {"C137": "H142 1.09, H140 1.10, H141 1.28, N138 1.38", "H141": "C137 1.28", "O155": "O156 1.35, Zr98 2.50", "O157": "O156 1.34"}, "bader_charges_e": {"C137": 0.26, "H141": 0.32, "O155": -0.45, "O157": -0.37, "sum over the atoms from the gas": -0.74}, "moments_muB": {"cell": 0.0, "N138": -0.28, "O155": 0.25, "O156": 0.25}, "gap_eV": {"r²SCAN+rVV10": 1.12, "HSE06-D3(BJ)": 2.0}, "dipole_e_Å": 0.3, "other_bonds_since_the_reactants": "Zr98–O155 formed"}, {"state": "intermediate 1", "is": "a minimum", "energy_eV": -2.84, "lengths_Å": {"C137–O155": 3.55, "H141–O157": 0.97, "C137–H141": 5.52}, "stiff_vibrations_per_cm": [1487, 1660, 3029, 3158, 3657], "bonded_neighbours_Å": {"C137": "H140 1.09, H142 1.09, N138 1.28", "H141": "O157 0.97", "O155": "O156 1.32, Zr98 2.34", "O157": "H141 0.97, Zr102 2.37"}, "bader_charges_e": {"C137": 0.69, "H141": 0.59, "O155": -0.49, "O157": -0.81, "sum over the atoms from the gas": -1.38}, "gap_eV": {"r²SCAN+rVV10": 1.95, "HSE06-D3(BJ)": 3.32}, "dipole_e_Å": 0.33, "other_bonds_since_the_reactants": "Zr98–O155 and Zr102–O157 formed, and Zr100–N138 and O156–O157 parted"}, {"state": "intermediate 2", "is": "a minimum", "energy_eV": -2.48, "lengths_Å": {"C137–O155": 3.04, "H141–O157": 0.97, "C137–H141": 4.58}, "other_bonds_since_the_reactants": "Zr98–O155 formed, and Zr98–O118 and Zr100–N138 parted"}, {"state": "saddle 2", "is": "a saddle", "energy_eV": -2.18, "lengths_Å": {"C137–O155": 2.05, "H141–O157": 0.97, "C137–H141": 4.0}, "angles_deg": {"H141–C137–O155": 34, "C137–H141–O157": 39}, "imaginary_wavenumber_per_cm": 123, "stiff_vibrations_per_cm": [1372, 1380, 1535, 3065, 3176, 3651], "bonded_neighbours_Å": {"C137": "H142 1.09, H140 1.09, N138 1.32", "H141": "O157 0.97", "O155": "O156 1.41, Zr98 2.23", "O157": "H141 0.97, O156 1.44"}, "bader_charges_e": {"C137": 0.7, "H141": 0.57, "O155": -0.57, "O157": -0.58, "sum over the atoms from the gas": -1.2}, "gap_eV": {"r²SCAN+rVV10": 3.41, "HSE06-D3(BJ)": 4.31}, "dipole_e_Å": 0.08, "other_bonds_since_the_reactants": "Zr98–O155 formed, and Zr98–O118 parted"}, {"state": "the path's end", "is": "a minimum", "energy_eV": -2.75, "lengths_Å": {"C137–O155": 1.48, "H141–O157": 1.03, "C137–H141": 3.83}, "stiff_vibrations_per_cm": [1348, 1422, 1481, 1607, 2551, 2974, 3063], "bonded_neighbours_Å": {"C137": "H142 1.09, H140 1.10, N138 1.43, O155 1.48", "H141": "O157 1.03", "O155": "C137 1.48, O156 1.49, Zr98 2.45", "O157": "H141 1.03, O156 1.40"}, "bader_charges_e": {"C137": 0.74, "H141": 0.62, "O155": -0.62, "O157": -0.62, "sum over the atoms from the gas": -1.29}, "gap_eV": {"r²SCAN+rVV10": 3.68, "HSE06-D3(BJ)": 4.74}, "dipole_e_Å": 0.02, "other_bonds_since_the_reactants": "Zr98–O155 formed, and Zr98–O118 parted"}]}, "structures": {"about": "Positions in Å of the reacting groups and the atoms that hold them, with the vacuum along +z. The slab is periodic in its plane, so two bonded atoms may be printed a cell apart. The minima and saddles are r²SCAN+rVV10's.", "the path's start": "Zr98 13.43 -1.68 14.48; C137 11.90 0.24 17.72; N138 10.61 -0.34 17.42; H140 12.32 -0.16 18.64; H141 12.62 0.02 16.91; H142 11.85 1.33 17.76; O155 13.22 -2.78 16.42; O156 14.41 -3.24 17.13; O157 14.86 -2.38 17.96", "saddle 1": "Zr98 13.41 -1.65 14.40; C137 11.64 0.08 17.62; N138 10.51 -0.49 17.07; H140 11.64 0.18 18.72; H141 12.60 -0.76 17.72; H142 12.03 0.94 17.07; O155 13.41 -2.98 16.51; O156 13.45 -2.77 17.84; O157 13.64 -1.48 18.17", "saddle 2": "Zr98 13.36 -1.70 14.29; C137 11.87 -0.37 17.33; N138 10.60 -0.59 17.04; H140 12.30 -0.77 18.25; H141 13.44 -4.02 17.83; H142 12.37 0.47 16.87; O155 12.97 -1.87 16.48; O156 13.94 -2.24 17.43; O157 13.31 -3.19 18.31", "the path's end": "Zr98 13.30 -1.67 14.26; C137 11.95 -0.01 17.16; N138 10.62 -0.44 16.88; H140 12.21 -0.05 18.23; H141 14.53 -2.73 16.36; H142 12.15 0.98 16.76; O155 13.01 -0.83 16.54; O156 13.53 -1.74 17.60; O157 13.73 -2.97 16.96"}, "notes_on_the_results": {"doubts": ["In the adsorbed complex the surface's own atoms have moments of 1.0 μB in all, where they had almost none. So an electron has already passed, or a bond has opened, and any value that counts from that state isn't from the unreacted gas.", "By intermediate 1, Zr102–O157 formed, and O156–O157 parted too. The equation doesn't show that, and the energies include it.", "Another proposed path, which might be lower, came to nothing in DFT. It reacted in another way first.", "One of the potential's lowest adsorbed complexes reacted as DFT relaxed it, by this step or another, so there may be a way with no barrier, or a deeper well before the saddle.", "The total spin changes between the reactants apart and the path's start. The crossing between the spin states wasn't calculated, and may lie higher or slow the step.", "The total spin changes between the path's start and saddle 1. The crossing between the spin states wasn't calculated, and may lie higher or slow the step.", "The program warned of the electronic state or energy of the path's start (changed order)."]}, "run_times": ["search for the lowest product with the learned potential PET-MAD and D3(BJ), 2 runs (157 to 164 atoms): 745 to 847 s each on 16 vCPUs (AMD EPYC, Intel Xeon).", "first guesses at the step's saddles with the learned potential PET-MAD and D3(BJ), 2 runs (157 to 164 atoms): 663 to 748 s each on 16 vCPUs (AMD EPYC).", "relaxations with a learned potential, and not DFT, 3 runs (154 to 157 atoms): 46 to 98 s each on one shared H100.", "checks of the proposed structures with the learned potential PET-MAD and D3(BJ), 3 runs (157 to 164 atoms): 38 to 675 s each on 8 vCPUs (AMD EPYC, Intel Xeon).", "r²SCAN+rVV10 relaxation in our DFT code, with the learned potential PET-MAD choosing the steps, 13 runs (126 to 157 atoms): 38 to 757 s each on 16 vCPUs (AMD EPYC, Intel Xeon).", "r²SCAN+rVV10 single point in our DFT code, with a search for lower electronic states, 19 runs (126 to 157 atoms): 76 to 391 s each on 16 vCPUs (AMD EPYC, Intel Xeon).", "r²SCAN+rVV10 relaxation of a molecule in our DFT code, with the learned potential PET-MAD choosing the steps (38 atoms): 38 s on 16 vCPUs (AMD EPYC).", "r²SCAN+rVV10 single point of a molecule in our DFT code, with a search for lower electronic states (38 atoms): 39 s on 16 vCPUs (AMD EPYC).", "relaxations with the learned potential PET-MAD and D3(BJ) (154 atoms): 289 s on 16 vCPUs (AMD EPYC).", "search for the step's paths with the learned potential PET-MAD and D3(BJ) (157 atoms): 13,711 s on 16 vCPUs (AMD EPYC).", "searches for saddles and their ends with a learned potential, and not DFT, 3 runs (157 atoms): 22 to 536 s each on one shared H100.", "turning groups about their bonds, with no energies: 4 s on 4 vCPUs (AMD EPYC).", "r²SCAN+rVV10 relaxation of a molecule in our DFT code, with the learned potential PET-MAD choosing the steps, 2 runs (3 atoms): 18 to 55 s each on 8 vCPUs (AMD EPYC).", "r²SCAN+rVV10 single point of a molecule in our DFT code, with a search for lower electronic states, 2 runs (3 atoms): 31 to 55 s each on 8 vCPUs (AMD EPYC).", "r²SCAN+rVV10 search for saddles and their ends in our DFT code, with the learned potential PET-MAD choosing the steps (157 atoms): 15,941 s on 16 vCPUs (Intel Xeon).", "rev-vdW-DF2 single point in our DFT code, with a search for lower electronic states, 2 runs (154 to 157 atoms): 68 to 79 s each on 16 vCPUs (AMD EPYC, Intel Xeon).", "RPBE single point in our DFT code, with a search for lower electronic states, 2 runs (154 to 157 atoms): 55 to 79 s each on 16 vCPUs (AMD EPYC, Intel Xeon).", "HSE06-D3(BJ) single point in our DFT code, with a search for lower electronic states (157 atoms): 738 s on 16 vCPUs (Intel Xeon).", "ωB97M-V single point in our DFT code, with a search for lower electronic states (157 atoms): 45 s on one H100.", "rev-vdW-DF2 single point of a molecule in our DFT code, with a search for lower electronic states (3 atoms): 19 s on 8 vCPUs (AMD EPYC).", "RPBE single point of a molecule in our DFT code, with a search for lower electronic states (3 atoms): 10 s on 8 vCPUs (AMD EPYC).", "HSE06-D3(BJ) single point of a molecule in our DFT code, with a search for lower electronic states (3 atoms): 12 s on 8 vCPUs (AMD EPYC).", "HSE06-D3(BJ) single point in our DFT code, with a search for lower electronic states (154 atoms): 18 s on one H200.", "rev-vdW-DF2 single points on 5 structures in our DFT code, with a search for lower electronic states (157 atoms): 891 s on 16 vCPUs (AMD EPYC).", "RPBE single points on 5 structures in our DFT code, with a search for lower electronic states (157 atoms): 461 s on 16 vCPUs (AMD EPYC).", "HSE06-D3(BJ) single points on 5 structures in our DFT code, with a search for lower electronic states (157 atoms): 91 s on one H100.", "r²SCAN+rVV10 force constants by finite differences in our DFT code, 6 runs (154 to 157 atoms): 515 to 3,688 s each on 16 vCPUs (AMD EPYC, AMD EPYC 9755, Intel Xeon).", "r²SCAN+rVV10 force constants by finite differences in our DFT code (3 atoms): 103 s on 8 vCPUs (AMD EPYC)."]}